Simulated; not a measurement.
{"material": "amorphous Sr₀.₆Si₀.₄O₁.₄ on Si", "family": "amorphous insulators on silicon, germanium and other cubic channels", "design": {"channel": "Si", "host": "Sr", "guest": "Si", "share": 0.4, "nitrogen": 0}, "what": "one periodic stack of amorphous Sr₀.₆Si₀.₄O₁.₄ and Si(001), with two interfaces", "formula": "Sr30O86Si108", "method": "A stack is periodic, with two abrupt interfaces on Si(001), and has no native oxide, interlayer, hydrogen or fixed charge. The insulator has just enough extra anions to take the electrons of the faces' cut bonds. The insulator was melted and quenched between the faces by the learned potential PET-MAD, with every mass set to 25 u, under restraints that keep the channel whole, its back bonds free of anions, the anions apart and the film unpolarised. Then r²SCAN relaxed it for up to about eight steps at one k-point, with the channel's inner planes held, and lined up the two sides by the potentials at their atoms. The insulator's edges are medians over 6 cells of the glass alone, which PET-MAD quenched and r²SCAN relaxed. They are from PBE0 with 1/ε∞ of exact exchange, in one snapshot of PET-MAD's zero-point and 300 K vibrations. The channel's edges are HSE06's at r²SCAN's lattice, with the valence edge raised as spin–orbit coupling raises r²SCAN's. The code is our DFT code, but for the channel's lattice and spin–orbit shift and the glass's ε∞, which are VASP's.", "check_against_measurements": {"summary": "This method failed its check, against internal photoemission from one group on 12 channels and photoemission from seven groups on silicon. Between channels, a change in the insulator's conduction edge over the channel's valence edge was 0.68 eV off (root mean square), where 0.5 was allowed and predicting no change gives 0.70. A change of insulator was 0.69 eV off for electrons, against 0.64, and 0.87 for holes, against 0.92. Without silica, both were about twice as far off as predicting no change. Against internal photoemission, the conduction edges of insulators other than silica lay 0.5 eV too low on silicon, on average, and 0.5 eV too high on germanium. Barriers for holes were 0.7 eV too high on average, and Al₂O₃'s and HfO₂'s on silicon 0.9 to 2.3 eV too high. Nine of the alloy channels weren't compared, SiGe among them. The channel's gap, which the barrier for electrons subtracts, is unchecked, as are the density, the permittivity and the bonds.", "properties": {}}, "caveats": ["The potential feels no long-range field, and it sets where the ions near the interface end up, and so the interface's dipole. Melting eight pairs again in r²SCAN moved their mean barriers by up to 0.7 eV, and the standard errors leave that out.", "A stack has a gap if r²SCAN gives it over 0.3 eV at its one k-point. The others are averaged in, and the mean is unsound if they are the majority.", "By our own rule, a cell is partly crystallised if its cations' strongest Bragg peak is over half a perfect crystal's. Glassy ones have 0.15 to 0.4 of it, and some lie between.", "The hybrid's gaps of these glasses can miss those of real films by about 2 eV either way. Silica's is 9.9 eV against a measured 8.9 (Afanas'ev and Stesmans, 2000)."], "this_stack": {"electron_barrier_ev": 2.89, "hole_barrier_ev": 2.356, "r2scan_gap_at_one_k_point_ev": 0.641}, "mean_of_all_stacks": {"electron_barrier_ev": 1.841, "hole_barrier_ev": 3.411, "percent_with_a_gap": 100.0}, "partly_crystallised": false, "strongest_bragg_peak_of_the_cations": 0.164, "mean_atom_of_the_channel_faces": {"bonds_to_insulator_anions": 1.938, "bonds_to_insulator_cations": 0.0, "bonds_along_the_face": 0.0, "share_with_under_four_bonds": 0.062}, "largest_force_left_ev_angstrom": 0.115, "quench_ps": 14.1, "structure_from_learned_potential": {"lattice_angstrom": [[10.88, 0.0, 0.0], [0.0, 10.88, 0.0], [0.0, 0.0, 33.281]], "sites_fractional": [["Si", 0.9993, 0.9924, 0.3971], ["Si", 0.2009, 0.1941, 0.4158], ["Si", 0.9852, 0.4779, 0.4135], ["Si", 0.2821, 0.7709, 0.4104], ["Si", 0.4921, 0.9822, 0.4137], ["Si", 0.7904, 0.2523, 0.4167], ["Si", 0.5196, 0.5079, 0.397], ["Si", 0.7885, 0.7949, 0.4077], ["Si", 0.1232, 0.3635, 0.3731], ["Si", 0.3699, 0.1187, 0.3738], ["Si", 0.135, 0.8628, 0.3658], ["Si", 0.3702, 0.6228, 0.3665], ["Si", 0.6357, 0.3522, 0.3718], ["Si", 0.8738, 0.1284, 0.3641], ["Si", 0.6297, 0.882, 0.3688], ["Si", 0.8814, 0.6267, 0.3716], ["Si", 0.0027, 0.2537, 0.3263], ["Si", 0.2535, 0.0003, 0.3273], ["Si", 0.0001, 0.7447, 0.3268], ["Si", 0.2441, 0.4917, 0.3287], ["Si", 0.4941, 0.2453, 0.3299], ["Si", 0.7479, 0.0016, 0.3256], ["Si", 0.5044, 0.7515, 0.3276], ["Si", 0.749, 0.5014, 0.3301], ["Si", 0.125, 0.125, 0.286], ["Si", 0.375, 0.375, 0.286], ["Si", 0.125, 0.625, 0.286], ["Si", 0.375, 0.875, 0.286], ["Si", 0.625, 0.125, 0.286], ["Si", 0.875, 0.375, 0.286], ["Si", 0.625, 0.625, 0.286], ["Si", 0.875, 0.875, 0.286], ["Si", 0.0, 0.0, 0.2452], ["Si", 0.25, 0.25, 0.2452], ["Si", 0.0, 0.5, 0.2452], ["Si", 0.25, 0.75, 0.2452], ["Si", 0.5, 0.0, 0.2452], ["Si", 0.75, 0.25, 0.2452], ["Si", 0.5, 0.5, 0.2452], ["Si", 0.75, 0.75, 0.2452], ["Si", 0.125, 0.375, 0.2043], ["Si", 0.375, 0.125, 0.2043], ["Si", 0.125, 0.875, 0.2043], ["Si", 0.375, 0.625, 0.2043], ["Si", 0.625, 0.375, 0.2043], ["Si", 0.875, 0.125, 0.2043], ["Si", 0.625, 0.875, 0.2043], ["Si", 0.875, 0.625, 0.2043], ["Si", 0.0, 0.25, 0.1635], ["Si", 0.25, 0.0, 0.1635], ["Si", 0.0, 0.75, 0.1635], ["Si", 0.25, 0.5, 0.1635], ["Si", 0.5, 0.25, 0.1635], ["Si", 0.75, 0.0, 0.1635], ["Si", 0.5, 0.75, 0.1635], ["Si", 0.75, 0.5, 0.1635], ["Si", 0.125, 0.125, 0.1226], ["Si", 0.375, 0.375, 0.1226], ["Si", 0.125, 0.625, 0.1226], ["Si", 0.375, 0.875, 0.1226], ["Si", 0.625, 0.125, 0.1226], ["Si", 0.875, 0.375, 0.1226], ["Si", 0.625, 0.625, 0.1226], ["Si", 0.875, 0.875, 0.1226], ["Si", 0.0006, 0.0033, 0.0814], ["Si", 0.2496, 0.2472, 0.081], ["Si", 0.0047, 0.5009, 0.0813], ["Si", 0.2454, 0.7483, 0.0829], ["Si", 0.5003, 0.0023, 0.0816], ["Si", 0.7504, 0.2491, 0.0803], ["Si", 0.5068, 0.4965, 0.0813], ["Si", 0.7498, 0.7479, 0.081], ["Si", 0.1308, 0.3766, 0.0398], ["Si", 0.3751, 0.1235, 0.0391], ["Si", 0.1213, 0.8723, 0.0416], ["Si", 0.3716, 0.6202, 0.0449], ["Si", 0.6307, 0.3731, 0.0367], ["Si", 0.8802, 0.1293, 0.0388], ["Si", 0.6239, 0.8767, 0.0409], ["Si", 0.884, 0.6287, 0.04], ["Si", 0.9885, 0.276, 0.9981], ["Si", 0.2649, 0.9736, 0.0021], ["Si", 0.9805, 0.7774, 0.9966], ["Si", 0.2822, 0.4772, 1.0], ["Si", 0.4834, 0.2619, 0.9973], ["Si", 0.7703, 0.9823, 0.0017], ["Si", 0.4693, 0.7672, 0.0065], ["Si", 0.7829, 0.4859, 0.9995], ["O", 0.2491, 0.7306, 0.4559], ["O", 0.825, 0.9776, 0.8219], ["Sr", 0.6744, 0.3861, 0.8736], ["Sr", 0.862, 0.9737, 0.6627], ["O", 0.0317, 0.74, 0.9532], ["O", 0.2741, 0.9015, 0.5156], ["Sr", 0.0792, 0.4737, 0.5596], ["O", 0.7727, 0.1924, 0.4599], ["Sr", 0.3881, 0.275, 0.6059], ["O", 0.235, 0.5386, 0.9597], ["O", 0.2661, 0.2381, 0.6706], ["Sr", 0.8901, 0.1695, 0.8575], ["O", 0.1856, 0.9153, 0.8576], ["O", 0.7995, 0.247, 0.6234], ["O", 0.2096, 0.0186, 0.5833], ["O", 0.4932, 0.4569, 0.5772], ["O", 0.8373, 0.1409, 0.7164], ["O", 0.5671, 0.2497, 0.6492], ["O", 0.8118, 0.8611, 0.5381], ["Sr", 0.9093, 0.6219, 0.6532], ["Si", 0.9032, 0.5282, 0.8445], ["O", 0.8671, 0.8755, 0.9866], ["Si", 0.0568, 0.039, 0.5882], ["O", 0.5288, 0.1955, 0.9555], ["Si", 0.0745, 0.7807, 0.7323], ["O", 0.3073, 0.3365, 0.7484], ["O", 0.9384, 0.6536, 0.8698], ["Sr", 0.882, 0.8489, 0.897], ["O", 0.1921, 0.0144, 0.9611], ["O", 0.5494, 0.7095, 0.5037], ["O", 0.8895, 0.386, 0.9823], ["O", 0.7169, 0.0451, 0.9613], ["Sr", 0.9257, 0.6722, 0.4951], ["Sr", 0.1266, 0.7102, 0.824], ["O", 0.0856, 0.1234, 0.8259], ["O", 0.3272, 0.0971, 0.8265], ["O", 0.445, 0.774, 0.8815], ["O", 0.0071, 0.515, 0.8093], ["O", 0.6071, 0.8757, 0.7049], ["O", 0.0547, 0.8525, 0.4859], ["O", 0.7498, 0.4874, 0.6292], ["O", 0.3656, 0.8652, 0.9869], ["O", 0.906, 0.4089, 0.8748], ["O", 0.871, 0.3864, 0.7209], ["Sr", 0.3726, 0.546, 0.5171], ["Si", 0.6211, 0.638, 0.9376], ["O", 0.0863, 0.0895, 0.425], ["O", 0.8816, 0.2441, 0.7869], ["Si", 0.8823, 0.8085, 0.5778], ["O", 0.7362, 0.5674, 0.9603], ["O", 0.4746, 0.6865, 0.5928], ["Si", 0.2019, 0.0638, 0.8501], ["O", 0.0025, 0.1148, 0.5523], ["Sr", 0.6814, 0.5977, 0.569], ["Sr", 0.553, 0.6259, 0.8238], ["Sr", 0.5989, 0.0984, 0.709], ["O", 0.1979, 0.1407, 0.8952], ["Si", 0.8368, 0.3855, 0.6067], ["Sr", 0.6622, 0.3139, 0.5148], ["O", 0.3736, 0.1061, 0.7284], ["Sr", 0.6259, 0.4377, 0.6872], ["O", 0.0409, 0.083, 0.634], ["Si", 0.3209, 0.2684, 0.5016], ["O", 0.3876, 0.8732, 0.4164], ["O", 0.9842, 0.0384, 0.9148], ["O", 0.7649, 0.5406, 0.8255], ["O", 0.6129, 0.1849, 0.5722], ["Si", 0.6948, 0.9264, 0.8061], ["Sr", 0.2168, 0.9954, 0.6759], ["Sr", 0.3572, 0.4557, 0.8965], ["Sr", 0.5921, 0.9284, 0.5198], ["O", 0.3851, 0.3712, 0.9845], ["O", 0.8767, 0.3743, 0.4203], ["Si", 0.6602, 0.1795, 0.6179], ["O", 0.2152, 0.8009, 0.7498], ["O", 0.4937, 0.712, 0.7544], ["Sr", 0.2533, 0.7835, 0.9173], ["Si", 0.6421, 0.6452, 0.4732], ["O", 0.6609, 0.2866, 0.747], ["Si", 0.1048, 0.102, 0.9315], ["O", 0.4467, 0.3376, 0.4904], ["O", 0.595, 0.0195, 0.7875], ["O", 0.7013, 0.6496, 0.7131], ["O", 0.7375, 0.7481, 0.4523], ["O", 0.8925, 0.9037, 0.421], ["Sr", 0.016, 0.2667, 0.674], ["Si", 0.6239, 0.7602, 0.7346], ["Sr", 0.8674, 0.5932, 0.7581], ["O", 0.2435, 0.229, 0.4607], ["Sr", 0.9766, 0.0265, 0.7673], ["O", 0.5658, 0.5833, 0.4356], ["O", 0.4466, 0.5263, 0.6553], ["Si", 0.1844, 0.7936, 0.4962], ["O", 0.5483, 0.0152, 0.4558], ["O", 0.9308, 0.6677, 0.5707], ["O", 0.667, 0.77, 0.9179], ["O", 0.5185, 0.6809, 0.9701], ["O", 0.2105, 0.6, 0.8795], ["O", 0.2419, 0.3563, 0.5305], ["Sr", 0.9288, 0.0333, 0.4935], ["Si", 0.2761, 0.2211, 0.7193], ["Sr", 0.1034, 0.3212, 0.7881], ["O", 0.5644, 0.5462, 0.906], ["O", 0.0344, 0.5319, 0.4544], ["O", 0.1788, 0.6782, 0.5268], ["O", 0.0619, 0.6493, 0.7088], ["O", 0.9764, 0.4186, 0.6224], ["O", 0.8263, 0.4019, 0.559], ["Si", 0.4232, 0.5532, 0.6082], ["O", 0.7061, 0.8041, 0.7756], ["Si", 0.8106, 0.2669, 0.7443], ["O", 0.344, 0.1386, 0.5274], ["Sr", 0.3812, 0.9335, 0.7778], ["Sr", 0.3204, 0.6487, 0.703], ["Si", 0.6194, 0.1028, 0.9291], ["Sr", 0.5395, 0.8562, 0.6342], ["Sr", 0.4724, 0.246, 0.7934], ["O", 0.3259, 0.8189, 0.6581], ["O", 0.6399, 0.8595, 0.8479], ["O", 0.4322, 0.9528, 0.5713], ["O", 0.4857, 0.416, 0.8379], ["Sr", 0.2523, 0.771, 0.593], ["O", 0.1351, 0.1725, 0.7317], ["O", 0.6713, 0.0423, 0.6365], ["O", 0.2753, 0.5457, 0.5975], ["Sr", 0.0406, 0.5315, 0.9233], ["O", 0.5433, 0.9828, 0.9125], ["O", 0.0054, 0.8926, 0.5899], ["O", 0.7239, 0.5453, 0.4957], ["Si", 0.5643, 0.8518, 0.8898], ["O", 0.0328, 0.8951, 0.7034], ["O", 0.7944, 0.7976, 0.6176], ["O", 0.6873, 0.1749, 0.8944], ["O", 0.0642, 0.225, 0.9586], ["Si", 0.3163, 0.0069, 0.5479], ["O", 0.9852, 0.7845, 0.7714]]}, "structure_after_r2scan": {"lattice_angstrom": [[10.88, 0.0, 0.0], [0.0, 10.88, 0.0], [0.0, 0.0, 33.281]], "sites_fractional": [["Si", 0.0005, 0.9969, 0.396], ["Si", 0.1979, 0.2023, 0.4138], ["Si", 0.9824, 0.4827, 0.4128], ["Si", 0.2819, 0.7758, 0.4091], ["Si", 0.4909, 0.9864, 0.4117], ["Si", 0.787, 0.258, 0.4149], ["Si", 0.5184, 0.5135, 0.3965], ["Si", 0.7869, 0.8, 0.4061], ["Si", 0.1193, 0.3677, 0.3724], ["Si", 0.3664, 0.1223, 0.3735], ["Si", 0.1346, 0.8653, 0.3654], ["Si", 0.3669, 0.6247, 0.3658], ["Si", 0.633, 0.356, 0.3712], ["Si", 0.8728, 0.1315, 0.3636], ["Si", 0.6279, 0.8851, 0.3677], ["Si", 0.8795, 0.6302, 0.3713], ["Si", 0.0025, 0.2546, 0.3257], ["Si", 0.2536, 0.0014, 0.3269], ["Si", 0.0006, 0.7459, 0.3265], ["Si", 0.2431, 0.4914, 0.3279], ["Si", 0.4933, 0.2459, 0.3294], ["Si", 0.7491, 0.0028, 0.3251], ["Si", 0.5046, 0.7519, 0.3272], ["Si", 0.7495, 0.503, 0.3295], ["Si", 0.125, 0.125, 0.286], ["Si", 0.375, 0.375, 0.286], ["Si", 0.125, 0.625, 0.286], ["Si", 0.375, 0.875, 0.286], ["Si", 0.625, 0.125, 0.286], ["Si", 0.875, 0.375, 0.286], ["Si", 0.625, 0.625, 0.286], ["Si", 0.875, 0.875, 0.286], ["Si", 0.0, 0.0, 0.2452], ["Si", 0.25, 0.25, 0.2452], ["Si", 0.0, 0.5, 0.2452], ["Si", 0.25, 0.75, 0.2452], ["Si", 0.5, 0.0, 0.2452], ["Si", 0.75, 0.25, 0.2452], ["Si", 0.5, 0.5, 0.2452], ["Si", 0.75, 0.75, 0.2452], ["Si", 0.125, 0.375, 0.2043], ["Si", 0.375, 0.125, 0.2043], ["Si", 0.125, 0.875, 0.2043], ["Si", 0.375, 0.625, 0.2043], ["Si", 0.625, 0.375, 0.2043], ["Si", 0.875, 0.125, 0.2043], ["Si", 0.625, 0.875, 0.2043], ["Si", 0.875, 0.625, 0.2043], ["Si", 0.0, 0.25, 0.1635], ["Si", 0.25, 0.0, 0.1635], ["Si", 0.0, 0.75, 0.1635], ["Si", 0.25, 0.5, 0.1635], ["Si", 0.5, 0.25, 0.1635], ["Si", 0.75, 0.0, 0.1635], ["Si", 0.5, 0.75, 0.1635], ["Si", 0.75, 0.5, 0.1635], ["Si", 0.125, 0.125, 0.1226], ["Si", 0.375, 0.375, 0.1226], ["Si", 0.125, 0.625, 0.1226], ["Si", 0.375, 0.875, 0.1226], ["Si", 0.625, 0.125, 0.1226], ["Si", 0.875, 0.375, 0.1226], ["Si", 0.625, 0.625, 0.1226], ["Si", 0.875, 0.875, 0.1226], ["Si", 0.9992, 0.0043, 0.0811], ["Si", 0.2486, 0.2478, 0.0815], ["Si", 0.005, 0.5006, 0.0819], ["Si", 0.246, 0.7478, 0.0825], ["Si", 0.5, 0.0019, 0.0819], ["Si", 0.7494, 0.2508, 0.0799], ["Si", 0.5055, 0.4979, 0.0808], ["Si", 0.7489, 0.7493, 0.0811], ["Si", 0.1299, 0.3767, 0.0403], ["Si", 0.3742, 0.1239, 0.0403], ["Si", 0.1218, 0.8738, 0.0416], ["Si", 0.3701, 0.6197, 0.0433], ["Si", 0.6301, 0.3757, 0.0358], ["Si", 0.8771, 0.1301, 0.0379], ["Si", 0.6219, 0.8774, 0.0406], ["Si", 0.8848, 0.6296, 0.0414], ["Si", 0.9866, 0.2787, 0.9986], ["Si", 0.2657, 0.9759, 0.0022], ["Si", 0.9798, 0.7776, 0.9978], ["Si", 0.2795, 0.4744, 0.9989], ["Si", 0.4812, 0.2604, 0.9983], ["Si", 0.7672, 0.9824, 0.0006], ["Si", 0.4694, 0.7677, 0.0054], ["Si", 0.7849, 0.491, 0.9997], ["O", 0.2438, 0.7382, 0.4546], ["O", 0.7987, 0.9808, 0.8263], ["Sr", 0.6597, 0.3828, 0.8659], ["Sr", 0.8368, 0.9863, 0.6614], ["O", 0.0293, 0.7422, 0.9538], ["O", 0.2635, 0.9164, 0.5119], ["Sr", 0.0718, 0.485, 0.5596], ["O", 0.7669, 0.1996, 0.4583], ["Sr", 0.3711, 0.2898, 0.6036], ["O", 0.2301, 0.5323, 0.9583], ["O", 0.245, 0.2518, 0.6697], ["Sr", 0.8781, 0.1704, 0.861], ["O", 0.1865, 0.9262, 0.8537], ["O", 0.7798, 0.2657, 0.6236], ["O", 0.192, 0.0388, 0.5782], ["O", 0.4782, 0.474, 0.5771], ["O", 0.8163, 0.1508, 0.7168], ["O", 0.5465, 0.268, 0.6485], ["O", 0.8012, 0.8676, 0.5351], ["Sr", 0.9037, 0.6412, 0.6503], ["Si", 0.8903, 0.5351, 0.8438], ["O", 0.8648, 0.8739, 0.9873], ["Si", 0.0396, 0.0528, 0.5858], ["O", 0.5237, 0.1832, 0.9583], ["Si", 0.0574, 0.7948, 0.73], ["O", 0.2804, 0.3492, 0.7475], ["O", 0.9225, 0.6594, 0.8698], ["Sr", 0.8768, 0.8497, 0.9028], ["O", 0.1946, 0.0202, 0.9608], ["O", 0.5411, 0.721, 0.5011], ["O", 0.8897, 0.3897, 0.9823], ["O", 0.7164, 0.0336, 0.9577], ["Sr", 0.9206, 0.6784, 0.494], ["Sr", 0.1077, 0.7217, 0.8238], ["O", 0.0671, 0.1268, 0.8254], ["O", 0.3105, 0.1205, 0.8244], ["O", 0.4345, 0.7551, 0.8871], ["O", 0.9963, 0.5248, 0.8089], ["O", 0.6167, 0.8898, 0.7003], ["O", 0.0456, 0.8613, 0.482], ["O", 0.7403, 0.5075, 0.629], ["O", 0.3649, 0.8667, 0.9863], ["O", 0.8922, 0.4134, 0.8729], ["O", 0.8649, 0.3912, 0.724], ["Sr", 0.3638, 0.5624, 0.5158], ["Si", 0.6283, 0.6375, 0.9371], ["O", 0.0868, 0.0951, 0.4235], ["O", 0.8547, 0.246, 0.7891], ["Si", 0.8716, 0.8198, 0.5754], ["O", 0.7486, 0.582, 0.9613], ["O", 0.4575, 0.7046, 0.5889], ["Si", 0.1898, 0.0761, 0.8483], ["O", 0.9773, 0.1264, 0.5506], ["Sr", 0.6687, 0.6112, 0.5679], ["Sr", 0.5524, 0.6394, 0.816], ["Sr", 0.5797, 0.1121, 0.7083], ["O", 0.1871, 0.1464, 0.8941], ["Si", 0.8231, 0.402, 0.6064], ["Sr", 0.6555, 0.3257, 0.5128], ["O", 0.3557, 0.1212, 0.7277], ["Sr", 0.6119, 0.4537, 0.6857], ["O", 0.0233, 0.0934, 0.6319], ["Si", 0.3139, 0.284, 0.4993], ["O", 0.3903, 0.874, 0.416], ["O", 0.9827, 0.0374, 0.9168], ["O", 0.755, 0.5477, 0.8225], ["O", 0.5929, 0.2078, 0.5715], ["Si", 0.6711, 0.9371, 0.8063], ["Sr", 0.1939, 0.0054, 0.6774], ["Sr", 0.36, 0.504, 0.8943], ["Sr", 0.5769, 0.9378, 0.5181], ["O", 0.3827, 0.368, 0.9849], ["O", 0.8733, 0.3796, 0.4193], ["Si", 0.6402, 0.1993, 0.6172], ["O", 0.1981, 0.8296, 0.7444], ["O", 0.4789, 0.7417, 0.7499], ["Sr", 0.2382, 0.8052, 0.9165], ["Si", 0.637, 0.6567, 0.4718], ["O", 0.6434, 0.3029, 0.7457], ["Si", 0.1023, 0.1063, 0.9321], ["O", 0.4386, 0.356, 0.4882], ["O", 0.58, 0.0336, 0.7849], ["O", 0.687, 0.6579, 0.7147], ["O", 0.7347, 0.7567, 0.4509], ["O", 0.8899, 0.9091, 0.4185], ["Sr", 0.9968, 0.2761, 0.6734], ["Si", 0.6157, 0.7782, 0.7322], ["Sr", 0.8596, 0.5997, 0.7563], ["O", 0.2368, 0.2488, 0.458], ["Sr", 0.9485, 0.0316, 0.7679], ["O", 0.5642, 0.5931, 0.4336], ["O", 0.4381, 0.5547, 0.6542], ["Si", 0.1756, 0.8055, 0.4937], ["O", 0.5471, 0.0227, 0.4537], ["O", 0.923, 0.6794, 0.5698], ["O", 0.6643, 0.7667, 0.9124], ["O", 0.526, 0.6853, 0.9691], ["O", 0.1905, 0.6239, 0.88], ["O", 0.2355, 0.3679, 0.5298], ["Sr", 0.9124, 0.038, 0.4913], ["Si", 0.2542, 0.2324, 0.7184], ["Sr", 0.0776, 0.3258, 0.7872], ["O", 0.5776, 0.533, 0.9091], ["O", 0.03, 0.5358, 0.4541], ["O", 0.1689, 0.6926, 0.5252], ["O", 0.0532, 0.6616, 0.7071], ["O", 0.964, 0.4305, 0.6216], ["O", 0.8109, 0.4182, 0.5587], ["Si", 0.409, 0.5728, 0.607], ["O", 0.6933, 0.8195, 0.7744], ["Si", 0.7922, 0.2752, 0.7454], ["O", 0.3373, 0.1508, 0.5228], ["Sr", 0.3629, 0.9497, 0.7787], ["Sr", 0.3061, 0.6712, 0.7008], ["Si", 0.6101, 0.0967, 0.9291], ["Sr", 0.5233, 0.8728, 0.6319], ["Sr", 0.4482, 0.2671, 0.7906], ["O", 0.3119, 0.8389, 0.6553], ["O", 0.5913, 0.8643, 0.8427], ["O", 0.4161, 0.9682, 0.5692], ["O", 0.4721, 0.4411, 0.8336], ["Sr", 0.2374, 0.7901, 0.5906], ["O", 0.1154, 0.1776, 0.7306], ["O", 0.6498, 0.0607, 0.6344], ["O", 0.2605, 0.5627, 0.5977], ["Sr", 0.0334, 0.5354, 0.9223], ["O", 0.5326, 0.9764, 0.9123], ["O", 0.9951, 0.9039, 0.5865], ["O", 0.7167, 0.5572, 0.4952], ["Si", 0.5489, 0.845, 0.8893], ["O", 0.0046, 0.9024, 0.7004], ["O", 0.7813, 0.8115, 0.6145], ["O", 0.6711, 0.1754, 0.8944], ["O", 0.061, 0.229, 0.9586], ["Si", 0.3028, 0.0228, 0.5446], ["O", 0.9722, 0.794, 0.7699]]}, "definitions": "The barrier for holes is the channel's valence edge less the insulator's, and that for electrons is the insulator's conduction edge less the channel's. By our own rule, the glass's valence edge passes over one filled level for every 20 anions, which in oxides usually puts it 0.2 to 0.7 eV under the highest, and with nitrogen can put it further. Its conduction edge passes over up to as many empty levels that are spread over fewer than ten atoms.", "run_times": ["r²SCAN and HSE06 on the channel's crystal in our DFT code (8 atoms): 26 s on 16 vCPUs (Intel Xeon).", "melt, quench and vibrations of the glass with PET-MAD, 6 runs (108 atoms): 1,565 to 3,192 s each on 4 vCPUs (AMD EPYC).", "r²SCAN relaxation of the glass in our DFT code, 6 runs (108 atoms): 127 to 496 s each on 16 vCPUs (AMD EPYC, Intel Xeon).", "levels of the glass in our DFT code, once with HSE06 and twice with dielectric-dependent PBE0, 6 runs (108 atoms): 203 to 370 s each on 16 vCPUs (AMD EPYC, Intel Xeon).", "melt and quench of the insulator on the channel with PET-MAD, 10 runs (224 atoms): 616 to 2,102 s each on 16 vCPUs (AMD EPYC, Intel Xeon).", "r²SCAN relaxation of the stack in our DFT code, 10 runs (224 atoms): 123 to 232 s each on 16 vCPUs (AMD EPYC, Intel Xeon)."]}